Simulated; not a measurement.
{"formula": "MgAl2O4", "space_group": "Pnma", "property": "lattice thermal conductivity", "of": {"temperature_K": 300}, "method": {"name": "the phonons' Boltzmann equation with three-phonon, four-phonon and isotope scattering, and wave-like tunnelling between branches, on forces from r²SCAN", "program": "The DFT code, phono3py 4.13 and FourPhonon 1.3, with our own scripts for the force constants", "known_error": "In our test of r²SCAN near 300 K on 44 crystals that are bonded in three dimensions, it lay typically 13% above single crystals' measured values and 50% above polycrystals', and one in ten was off by a factor of 2."}, "notes": ["The conductivity is a mean over directions, for the perfect lattice as it is at 0 K, whether or not that survives to this temperature.", "The force constants were fitted to the forces in 50 randomly displaced supercells, with Born charges found by perturbation theory with r²SCAN.", "The strongest bonds set the cubic forces' share, which says little of a loosely held atom.", "The carriers' medians are weighted by the heat that each mode carries, and that of the free path needn't be the product of the other two. These medians follow whichever modes still carry the heat, so more scattering can raise them.", "The carriers' speed along a direction is only its part that way, and the figures that name no direction are of the mean.", "Branches are counted from the lowest at each wavevector.", "The phonons' mesh has 195 wavevectors, and a listed mode's share of the heat is that of all its equivalent wavevectors together. The modes nearest Γ also stand for the longer waves that the mesh misses, so their shares, and those of the lowest frequencies, depend on the mesh.", "Tunnelling between branches is in the conductivity, and is left out of the shares of the heat and of the medians.", "The grains' walls are taken to scatter every phonon. The values by axis within one grain have the bulk crystal's tunnelling.", "An element's sites are numbered in the order in which the structure lists them.", "Wavevectors q are in the reciprocal axes of the conventional cell.", "The remaining notes are on the crystal's structure and ground state.", "The measured crystal that matches it was made under high pressure, and may be only metastable at normal pressure.", "A real form can lie above another if it is made at high pressure or temperature. DFT can also misrank two forms, as r²SCAN puts rutile above anatase, and hcp Co above bcc.", "The gap in r²SCAN is typically 20 to 30% too narrow, by our tests."], "values": {"conductivity_W_per_m_K": 9.7, "conductivity_by_axis_W_per_m_K": {"a": 6.1, "b": 16, "c": 6.5}, "isotopically_pure_conductivity_W_per_m_K": 9.7, "conductivity_in_100_nm_grains_W_per_m_K": 7.8, "conductivity_by_axis_within_one_100_nm_grain_W_per_m_K": {"a": 4.5, "b": 14, "c": 5.1}, "frequency_below_which_heat_is_carried_in_100_nm_grains_cm-1": {"50%": 195, "90%": 417}, "percent_of_heat_by_the_lowest_three_branches_in_100_nm_grains": 37, "lattice_thermal_diffusivity_mm2_per_s": 3.0, "isochoric_heat_capacity_MJ_per_m3_K": 3.26, "heat_carriers": {"median_free_path_nm": 11, "median_speed_km_per_s": 4.9, "median_lifetime_ps": 2.3, "percent_of_heat_capacity_that_carries_half_the_heat": 1.4}, "heat_carriers_along_the_best_direction": {"median_speed_km_per_s": 3.8, "median_lifetime_ps": 1.6, "percent_of_heat_capacity_that_carries_half_the_heat": 2.9}, "heat_carriers_along_the_worst_direction": {"median_speed_km_per_s": 3.7, "median_lifetime_ps": 4.9, "percent_of_heat_capacity_that_carries_half_the_heat": 0.29}, "frequency_below_which_heat_is_carried_cm-1": {"50%": 142, "90%": 384}, "percent_of_heat_by_frequency_cm-1": {"0 to 100": 23, "100 to 150": 29, "150 to 200": 9, "200 to 250": 10, "250 to 300": 9, "300 to 350": 9, "350 to 400": 3, "400 to 450": 3, "450 to 500": 2, "over 500": 4}, "percent_of_heat_by_branch": {"1": 13, "2": 19, "3": 14, "4": 3, "5": 6, "6": 1, "7 to 84": 43}, "modes_that_carry_the_most_heat": [{"branch": 3, "at": "q = (0, 1/13, 0)", "equivalent_wavevectors": 2, "frequency_cm-1": 104, "speed_km_per_s": 11, "lifetime_ps": 12, "percent_of_heat": 5.0}, {"branch": 2, "at": "q = (1/5, 1/13, 1/3)", "equivalent_wavevectors": 8, "frequency_cm-1": 110, "speed_km_per_s": 6.6, "lifetime_ps": 6.8, "percent_of_heat": 3.6}, {"branch": 3, "at": "q = (1/5, 0, 0)", "equivalent_wavevectors": 2, "frequency_cm-1": 73, "speed_km_per_s": 9.2, "lifetime_ps": 14, "percent_of_heat": 3.2}, {"branch": 3, "at": "q = (1/5, 1/13, 0)", "equivalent_wavevectors": 4, "frequency_cm-1": 118, "speed_km_per_s": 9.8, "lifetime_ps": 5.0, "percent_of_heat": 2.9}, {"branch": 5, "at": "q = (1/5, 0, 1/3)", "equivalent_wavevectors": 4, "frequency_cm-1": 137, "speed_km_per_s": 9.2, "lifetime_ps": 4.5, "percent_of_heat": 2.7}, {"branch": 2, "at": "q = (1/5, 1/13, 0)", "equivalent_wavevectors": 4, "frequency_cm-1": 75, "speed_km_per_s": 6.3, "lifetime_ps": 9.9, "percent_of_heat": 2.4}, {"branch": 2, "at": "q = (0, 1/13, 1/3)", "equivalent_wavevectors": 4, "frequency_cm-1": 101, "speed_km_per_s": 6.5, "lifetime_ps": 7.6, "percent_of_heat": 2.2}, {"branch": 2, "at": "q = (0, 1/13, 0)", "equivalent_wavevectors": 2, "frequency_cm-1": 53, "speed_km_per_s": 5.7, "lifetime_ps": 15, "percent_of_heat": 1.8}], "heat_capacity_weighted_anharmonic_linewidth_percent_of_frequency": 1.9, "cubic_forces_at_classical_thermal_displacements_percent_of_harmonic": 11, "four_phonon_percent_of_heat_carrying_phonons_scattering": 10, "tunnelling_percent_of_conductivity": 11}, "measured": ["Measured on MgAl2O4 (Fd-3m): thermal conductivity 15 W/(m K) (ceramic).", "Measured on MgAl2O4 (spinel, Fd-3m): thermal conductivity 15.1 W/(m K) (ceramic).", "Measured on MgAl2O4 (spinel, Fd-3m): thermal conductivity 14.6 W/(m K) (298 K).", "Measured on MgAl2O4 (Fd-3m): thermal conductivity 19 W/(m K) (295 K)."], "structure": {"cell": {"a": 8.661, "b": 2.784, "c": 9.932}, "sites": [["Mg", "4c", 0.2451, 0.25, 0.1524], ["Al", "4c", 0.0585, 0.25, 0.3834], ["Al", "4c", 0.0868, 0.25, 0.8967], ["O", "4c", 0.0883, 0.25, 0.5706], ["O", "4c", 0.2992, 0.25, 0.8315], ["O", "4c", 0.3799, 0.25, 0.5292], ["O", "4c", 0.4638, 0.25, 0.2838]], "relaxed_in": "r²SCAN", "starting_structure": "a measured one from the Crystallography Open Database"}, "ground_state": {"method": "r²SCAN", "program": "dft", "energy_above_hull_meV_per_atom": 90, "magnetic_order": "none"}, "notes_on_the_results": {"notes": ["The conductivity would be 11% higher without four-phonon scattering, and 2% lower in the relaxation-time approximation.", "Our own correction for the longest sound waves, which phono3py's mesh samples poorly, gives 13% of the conductivity.", "Tunnelling isn't calculated again for the mean values without four-phonon scattering, with one isotope of each element and in grains, but is held at 1.0 W/(m K).", "By the fitted force constants, the lowest optical mode at Γ is 119 cm⁻¹, with 62% of its kinetic energy on O (33% on O4 and 14% on O1), 25% on Al (13% on Al2 and 12% on Al1) and 13% on Mg; and the lowest mode of the waves that double the cell, at q = (0, 0, 1/2), is 91 cm⁻¹, moving the atoms mostly along a, with 44% of its kinetic energy on O (11% on O1 and 11% on O4), 38% on Al (20% on Al2 and 18% on Al1) and 18% on Mg.", "A separate calculation of its harmonic spectrum, by frozen waves, found no imaginary mode at its own wavevectors.", "The remaining notes are on the crystal's structure and ground state.", "The crystal lies 90 meV per atom above another structure of this formula, a measured one (COD 9005807) in space group Fd-3m."]}, "run_times": {"this_property": ["Drawing of randomly displaced supercells: 3 s on 4 vCPUs (Intel Xeon).", "r²SCAN single point, 54 runs: from 10 s (84 atoms, 2×2×2 k-mesh) to 25 s (140 atoms, 2×2×2 k-mesh) on 16 vCPUs (AMD EPYC), summing to 14 min.", "r²SCAN DFPT permittivity and Born charges with their ground state (28 atoms, 40 k-points, further k-points of its own for the field's response): 14 s on 16 vCPUs (AMD EPYC).", "phono3py and FourPhonon, phonon Boltzmann transport with three-phonon scattering and randomly sampled four-phonon processes, after a fit of force constants to given forces (28 atoms, 195 three-phonon q-points): 6.5 min on 16 vCPUs (Intel Xeon).", "Together these used 5.4 vCPU-hours."]}}